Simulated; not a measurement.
{"property": "binding energies and charge levels of a defect pair", "host": "silicon", "formula": "Si", "space_group": "Fd-3m", "defect": "B on a site of Si next to Pt on a site of Si", "symbol": "B_Si–Pt_Si", "method": "The defects' values and the gaps are calculated by DFT, and not measured. The main ones are the hybrid HSE06's, with r²SCAN's beside them where those were obtained. The program is the DFT code, a plane-wave PAW code, at 420 eV, with one mean-value k-point in each supercell. In every functional the cell is held at r²SCAN's lattice, and the host's sites and the distances between them are r²SCAN's. At each charge r²SCAN relaxed many starts in the small cell (sites, bonds made or broken, spins and random moves), and the best of those in the main cell. HSE06 then relaxed the best few at the charges that might be stable, with further starts where a carrier might settle on one atom. In the main cell the lowest states' energies add r²SCAN's change from that k-point to a 2×2×2 mesh. Charged cells have Kumagai and Oba's correction (Phys. Rev. B 89, 195205), by our own code, with the static permittivity. Band edges are the perfect crystal's in the same functional, a hybrid's from a coarse mesh plus r²SCAN's change to a fine one, and they aren't shifted to the measured gap. As a check of the size, r²SCAN's lowest structures were relaxed again in the large cell. There is no spin–orbit coupling, dispersion term or vibrational energy. Each run's spin is collinear and fixed. Open shells with no net spin were tried only on dangling bonds in a covalent crystal, or where some moments had turned over by themselves. Holes on separate anions were mostly tried only with parallel spins, so their net spin is undecided.", "known_error": "Against 60 measured levels of pairs, most of them in Si and none a deep one in an oxide, this method's HSE06 missed by 0.09 eV on average and by at most 0.42, so close levels or spins may be in the wrong order, and 14 of the 60 came out metastable or at or beyond a band's edge. Against 18 measured binding energies HSE06 missed by 0.21 eV on average and by at most 0.74, nearly always binding too strongly. Other functionals' values weren't checked against measurements. Levels in wide-gap oxides and nitrides are probably less sure, since they move with the share of exact exchange. The large cell moved about 95% of r²SCAN's levels and bindings by 0.09 eV or less, though it tends to move a layered host's further. Searching 61 defects again, with three times the random moves, found a lower state in HSE06 for 5 of them, by 0.2 to 0.5 eV, and at 7 of 183 stable charges.", "definitions": "The two parts are nearest neighbours of their kinds of site, and an interstitial lies beside its partner or on an atom beside it. A binding energy is the separate parts' energy less the pair's, so it's positive where they attract. At a fixed charge the parts share it in the cheapest way that their counted states allow, which may leave a hole (h⁺) or an electron (e⁻) to the crystal. At a given Fermi level each has its own stable charge, and electrons come and go at that level. A neutral defect is the lowest of its neutral state and its charged ones with their carriers given to the crystal, at the band's edge or self-trapped. Each charge has the lowest sites, shape and spin that were found for it, so a level may join states on unlike sites. Levels are thermodynamic. Stable charges, structures and unlabelled values are HSE06's. A level at or just beyond an edge is of a localised state, and may lie inside the real gap, above all where HSE06's is too narrow. Another functional's values are for the same charges, from its own valence band, and may lie outside its own gap. They're left out where no such state was obtained in it, or its lowest isn't counted. A state isn't counted if a carrier has over 30% of its weight spread on the far half of the atoms, so shallow, hydrogen-like levels are missing, and such a donor or acceptor shows as charged across the gap. Nor is one in which the host breaks down at an extreme charge, by joining its anions with more holes than the parts bring or by further atoms leaving their sites, though most that have a milder charge's shape do count, as do most pairs with v_O at +2. Such states weren't searched in full. A state's energy is its cell's less the perfect cell's, with its electrons exchanged at the valence band's top and no reservoir for its atoms. Its nearest atoms are in Å from its middle. An atom's moment is the spin in its share of the cell, which can be a neighbour's dangling bond's. A small v is a vacancy.", "notes_with_values_in_HSE06_unless_they_name_another_method": ["Some of these results are doubtful; see the notes after them."], "band_gap_eV": {"HSE06": 1.14, "r2SCAN": 0.77}, "binding_energies": {"at_fixed_charge": [{"reaction": "B_Si(-1) + Pt_Si(+2) → B_Si–Pt_Si(+1)", "binding_eV": {"HSE06": 0.65, "r2SCAN": 0.57, "r2SCAN_in_the_large_cell": 0.55}}, {"reaction": "B_Si(-1) + Pt_Si(+1) → B_Si–Pt_Si(0)", "binding_eV": {"HSE06": 0.43, "r2SCAN": 0.35, "r2SCAN_in_the_large_cell": 0.32}}, {"reaction": "B_Si(-1) + Pt_Si(0) → B_Si–Pt_Si(-1)", "binding_eV": {"HSE06": 0.09, "r2SCAN": 0.05, "r2SCAN_in_the_large_cell": 0.02}}], "by_fermi_level_in_HSE06": [{"fermi_level": "the valence band's top", "reaction": "B_Si(-1) + Pt_Si(+2) → B_Si–Pt_Si(+1)", "binding_eV": {"HSE06": 0.65}}, {"fermi_level": "mid-gap", "reaction": "B_Si(-1) + Pt_Si(0) → B_Si–Pt_Si(0) + e⁻", "binding_eV": {"HSE06": 0.24}}, {"fermi_level": "the conduction band's bottom", "reaction": "B_Si(-1) + Pt_Si(-1) → B_Si–Pt_Si(-1) + e⁻", "binding_eV": {"HSE06": -0.21}}], "between_neutral_defects_in_HSE06": {"binding_eV": {"HSE06": 0.81}, "with_their_carriers_in_the_crystal": ["B_Si(-1)"]}}, "stable_charges_in_HSE06": [1, 0, -1], "charge_transition_levels": [{"transition": "(+1/0)", "above_valence_band_eV": {"HSE06": 0.28, "r2SCAN": 0.16, "r2SCAN_in_the_large_cell": 0.19}, "below_conduction_band_in_HSE06_eV": 0.86}, {"transition": "(0/-1)", "above_valence_band_eV": {"HSE06": 0.72, "r2SCAN": 0.57, "r2SCAN_in_the_large_cell": 0.56}, "below_conduction_band_in_HSE06_eV": 0.42}], "parts_alone": {"B_Si": {"stable_charges_in_HSE06": [-1], "charge_transition_levels": []}, "Pt_Si": {"stable_charges_in_HSE06": [2, 1, 0, -1], "charge_transition_levels": [{"transition": "(+2/+1)", "above_valence_band_eV": {"HSE06": 0.05, "r2SCAN": -0.06, "r2SCAN_in_the_large_cell": -0.04}, "below_conduction_band_in_HSE06_eV": 1.09}, {"transition": "(+1/0)", "above_valence_band_eV": {"HSE06": 0.38, "r2SCAN": 0.27, "r2SCAN_in_the_large_cell": 0.26}, "below_conduction_band_in_HSE06_eV": 0.76}, {"transition": "(0/-1)", "above_valence_band_eV": {"HSE06": 0.84, "r2SCAN": 0.63, "r2SCAN_in_the_large_cell": 0.67}, "below_conduction_band_in_HSE06_eV": 0.3}]}}, "states": [{"method": "HSE06, with r²SCAN's change to the finer mesh in its energy", "charge": 1, "stable_for_fermi_levels_eV": [0.0, 0.28], "net_spin_μB": 0, "structure": "One B lies on a 4-fold site of Si, with 3 Si at 2.08 Å and 1 Pt at 2.18 Å. One Pt lies 0.37 Å from a 4-fold site of Si, with 1 B at 2.18 Å and 3 Si at 2.39 to 2.40 Å. Those two atoms are 2.18 Å apart.", "energy_eV": {"HSE06": -11407.773}, "of_which_Kumagai_Oba_correction_eV": 0.098, "nearest_atoms": ["B -0.62 0.64 0.62", "Pt 0.62 -0.64 -0.62", "Si -1.74 1.74 -0.73", "Si 0.73 1.74 1.74", "Si -1.74 -0.72 1.74", "Si 2.13 0.46 -2.13", "Si 2.14 -2.14 0.46", "Si -0.47 -2.14 -2.14"]}, {"method": "HSE06, with r²SCAN's change to the finer mesh in its energy", "charge": 0, "stable_for_fermi_levels_eV": [0.28, 0.72], "net_spin_μB": 1, "structure": "One Pt lies 0.42 Å from a 4-fold site of Si, with 1 B at 2.15 Å and 3 Si at 2.38 Å. One B lies on a 4-fold site of Si, with 3 Si at 2.05 to 2.08 Å and 1 Pt at 2.15 Å. Those two atoms are 2.15 Å apart. Its largest moments, in μB, are 0.26 on B and 0.15 on Pt.", "energy_eV": {"HSE06": -11407.495}, "of_which_Kumagai_Oba_correction_eV": 0, "nearest_atoms": ["Pt 0.64 -0.59 -0.64", "B -0.64 0.59 0.64", "Si -1.75 -0.71 1.76", "Si 0.72 1.72 1.73", "Si -1.73 1.72 -0.72", "Si -0.39 -2.12 -2.15", "Si 2.15 -2.12 0.39", "Si 2.17 0.38 -2.17"]}, {"method": "HSE06, with r²SCAN's change to the finer mesh in its energy", "charge": -1, "stable_for_fermi_levels_eV": [0.72, 1.14], "net_spin_μB": 0, "structure": "One B lies on a 4-fold site of Si, with 3 Si at 2.00 to 2.09 Å and 1 Pt at 2.11 Å. One Pt lies 0.46 Å from a 4-fold site of Si, with 1 B at 2.11 Å and 3 Si at 2.36 to 2.37 Å. Those two atoms are 2.11 Å apart.", "energy_eV": {"HSE06": -11406.77}, "of_which_Kumagai_Oba_correction_eV": 0.088, "nearest_atoms": ["B -0.65 0.52 0.65", "Pt 0.65 -0.52 -0.65", "Si -1.79 -0.68 1.79", "Si -1.71 1.70 -0.69", "Si 0.69 1.70 1.71", "Si 2.13 -2.07 0.34", "Si -0.34 -2.07 -2.12", "Si 2.22 0.32 -2.22"], "next_state_found": {"method": "HSE06, with r²SCAN's change to the finer mesh in its energy", "higher_by_eV": {"HSE06": 0.19}, "net_spin_μB": 2, "structure": "One B lies on a 4-fold site of Si, with 3 Si at 2.05 to 2.06 Å and 1 Pt at 2.18 Å. One Pt lies 0.38 Å from a 4-fold site of Si, with 1 B at 2.18 Å and 3 Si at 2.35 to 2.39 Å. Those two atoms are 2.18 Å apart. Its largest moments, in μB, are 0.41 on Pt, 0.31 on B and 0.21 on Si."}}, {"method": "HSE06, with r²SCAN's change to the finer mesh in its energy", "charge": -2, "stable_for_fermi_levels_eV": null, "net_spin_μB": 1, "structure": "One Pt lies 0.43 Å from a 4-fold site of Si, with 1 B at 2.15 Å and 3 Si at 2.33 to 2.37 Å. One B lies on a 4-fold site of Si, with 3 Si at 2.02 to 2.04 Å and 1 Pt at 2.15 Å. Those two atoms are 2.15 Å apart. Its largest moments, in μB, are 0.25 on Pt, 0.16 on Si and 0.10 on Si.", "energy_eV": {"HSE06": -11405.457}, "of_which_Kumagai_Oba_correction_eV": 0.368}, {"method": "HSE06, with r²SCAN's change to the finer mesh in its energy", "charge": -3, "stable_for_fermi_levels_eV": null, "net_spin_μB": 0, "structure": "One Pt lies 0.41 Å from a 4-fold site of Si, with 1 B at 2.16 Å and 3 Si at 2.31 to 2.35 Å. One B lies on a 4-fold site of Si, with 3 Si at 2.00 to 2.03 Å and 1 Pt at 2.16 Å. Those two atoms are 2.16 Å apart.", "energy_eV": {"HSE06": -11403.717}, "of_which_Kumagai_Oba_correction_eV": 0.824}], "search": {"charges_tried": [-5, -4, -3, -2, -1, 0, 1, 2, 3], "r2SCAN_relaxations_in_the_small_cell": 365, "r2SCAN_relaxations_in_the_main_cell": 14, "HSE06_relaxations": 7}, "host_crystal": {"lattice": "relaxed in r²SCAN", "primitive_cell_Å": ["0.0000 2.7221 -2.7221", "-2.7221 -2.7221 0.0000", "0.0000 2.7221 2.7221"], "atoms_Å": ["Si -2.0415 0.6805 -2.0416", "Si -0.6805 2.0416 2.0416"], "static_permittivity_in_r2SCAN_xx_yy_zz": [11.7, 11.7, 11.7], "supercells": {"small": {"atoms": 64, "nearest_image_Å": 10.9}, "main": {"atoms": 216, "nearest_image_Å": 16.3, "matrix": [[-3, -6, -3], [-3, 0, 3], [-3, 0, -3]], "k_point": [0.23, -0.23, -0.25]}, "large": {"atoms": 512, "nearest_image_Å": 21.8}}}, "notes_on_the_results": {"notes_with_values_in_HSE06_unless_they_name_another_method": ["Pt_Si(0) has another spin within 0.1 eV, so its spin is undecided.", "Pt_Si(-1) has another spin within 0.1 eV, so its spin is undecided."]}, "run_times": ["search of many r²SCAN relaxations, four at a time, in the small cell, 13 runs (64 atoms): 269 to 1,046 s each on 16 vCPUs (AMD EPYC).", "r²SCAN relaxation, in the main cell, 18 runs: 70 to 332 s each on 8 vCPUs (AMD EPYC, Intel Xeon).", "HSE06 band edges, in the primitive cell (2 atoms): 7 s on 32 vCPUs (AMD EPYC).", "r²SCAN band edges, in the primitive cell, 2 runs (2 atoms): 6 to 14 s each on 32 vCPUs (AMD EPYC).", "HSE06 relaxation, in the main cell, 8 runs: 7 to 33 s each on one H100.", "r²SCAN single point, in the main cell on 2×2×2 k-points, 16 runs: 87 to 329 s each on 16 vCPUs (AMD EPYC, Intel Xeon).", "r²SCAN single point, in the main cell, 6 runs: 67 to 173 s each on 8 vCPUs (AMD EPYC).", "r²SCAN relaxation, in the large cell: 113 s on 32 vCPUs (AMD EPYC).", "r²SCAN relaxation, in the large cell, 5 runs: 9 to 20 s each on one H100."]}